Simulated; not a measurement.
{"molecule": "PH2(NH2)", "what": "The cross section and rate for the ionisation of aminophosphine by electrons, with its polarisability, in the gas", "formula": "H4NP", "ligands": {"NH2": "amido"}, "about": "Each species is calculated as one molecule in vacuum, in its lowest form found. Molecules are chosen to fill series, and some have never been made.", "series": ["The ions of MH2(NH2), in the gas", "The ions of P(NH2)X2, in the gas", "The ions of PH2X, in the gas", "The ions of PHₙ(NH2), in the gas", "The ions of PH₃₋ₙ(NH2)ₙ, in the gas"], "method": {"structure": "The lowest form found of the neutral, a singlet, from starts that the learned potential OrbMol-v2 proposed. It was relaxed in ωB97X-D3(BJ), in PySCF.", "cross_section": "The binary-encounter-Bethe (BEB) model of Kim and Rudd (Phys. Rev. A 50, 3954), a formula with no fitted constant, on the binding and kinetic energies of Hartree–Fock orbitals from PySCF 2.15.1. Those are in def2-TZVP. The level with the largest share (94%) of the orbital that ωB97X-D3(BJ)'s ion lacks is moved to ωB97M-V's vertical ionisation energy, as is any that lies above that, and the others keep Hartree–Fock's energies, which are often too deep. The rates depend strongly on those levels, so they're rougher than the peak. It's the total over all the ions that a collision gives, but leaves out excitation followed by autoionisation. Orbitals of like energies are listed together. Atoms beyond Ne have that basis uncontracted, and SBKJC core potentials, after Huo and Kim (Chem. Phys. Lett. 319, 576). Ionisation from those cores is left out.", "on_G₀W₀'s_levels": "The same sum, on ωB97X-D3(BJ)'s orbitals in that basis, with their binding energies from PySCF's G₀W₀ (density-fitted, by analytic continuation), and with no level moved. Each estimates a band of the photoelectron spectrum, without spin–orbit coupling, though beyond about 20 eV a real band often breaks up into satellites. Levels that DFT puts deeper than 40 eV only keep DFT's energies, and are marked so. A level's make-up is Löwdin's, in the free atoms' orbitals.", "dipole_and_polarisability": "ωB97M-V without its VV10 term, in PySCF, with all electrons in x2c-TZVPPall and diffuse functions. The polarisability is the electronic part alone, from the dipole in small static fields."}, "checks_against_measurements": ["On 13 measured peak cross sections of main-group molecules (etchants, CO2 and halides of Si, Ga, Ge and Sn), BEB on Hartree–Fock's levels is off by a mean of 1.54 Å² (20.6%), and it misses the limits that were set beforehand (20% in values, 50% in their differences, and 85% of those with the right sign). Its mean signed error is -9.8%, and its largest is 3.71 Å². Its differences between related molecules are 38% off, and 10 of the 11 that are clearly not zero have the right sign. On those 13, BEB on G₀W₀'s levels is off by 22.7%, and misses the limits too. On 7 more (alcohols, oxides of nitrogen and C2H2), which are too few to judge, the two are off by 12.5% and 20.6%, or 16.1% and 19.5% with a rough value for SiMe4.", "The rates, and the cross sections away from the peak, aren't checked.", "On 240 measured photoelectron bands up to 20 eV, of 50 small closed-shell molecules with no metal (matched in order), G₀W₀ is off by a mean of 0.24 eV (1.6%) and at most 1.0 eV, which passes the limit of 3% that was set beforehand. On 58 measured first bands of closed shells, many with heavy atoms, G₀W₀ is off by a mean of 0.15 eV (1.3%) and at most 0.5 eV, which passes the limit of 3% that was set beforehand. Radicals' aren't checked.", "On 16 measured polarisabilities (of hydrides, halides, three metallocenes and OsO4), ωB97M-V is off by a mean of 0.31 Å³ (3.6%), which passes the limit of 6% that was set beforehand, as do its trends. It had no case like this one, so this counts as unchecked."], "vertical_ionisation_energy_eV": {"ωB97M-V": 9.86, "PBE0-D3(BJ)": 9.73, "r²SCAN-D4": 9.65, "B2GP-PLYP-D3(BJ)": 9.77, "CCSD(T)": 9.89}, "Hartree–Fock_orbitals_[binding_eV,kinetic_eV,electrons]": [[9.9, 16.9, 2, "moved to the ionisation energy"], [11.1, 38.0, 2], [14.6, 21.3, 2], [15.9, 30.9, 2], [18.3, 34.2, 2], [22.4, 17.7, 2], [31.6, 46.1, 2], [423.2, 601.8, 2]], "BEB_cross_section_Å²": {"10 eV": 0.0258, "12 eV": 0.497, "15 eV": 1.33, "20 eV": 2.84, "30 eV": 4.98, "50 eV": 6.59, "70 eV": 6.83, "100 eV": 6.51, "200 eV": 5.02, "500 eV": 2.88, "1000 eV": 1.73}, "its_peak": {"eV": 68, "Å²": 6.83}, "BEB_rate_coefficient_for_Maxwellian_electrons_m³_per_s": {"kT = 2 eV": {"value": 2.3e-16, "with_the_methods'_highest_and_lowest_ionisation_energies": [2.3e-16, 2.6e-16]}, "kT = 3 eV": {"value": 1.8e-15, "with_the_methods'_highest_and_lowest_ionisation_energies": [1.7e-15, 1.9e-15]}, "kT = 5 eV": {"value": 1.1e-14, "with_the_methods'_highest_and_lowest_ionisation_energies": [1.1e-14, 1.1e-14]}, "kT = 10 eV": {"value": 5.1e-14, "with_the_methods'_highest_and_lowest_ionisation_energies": [5.1e-14, 5.3e-14]}}, "on_G₀W₀'s_levels": {"G₀W₀_levels_[binding_eV,kinetic_eV,electrons,make-up]": [[9.9, 17.7, 2, "70% P 3p"], [10.3, 39.3, 2, "76% N 2p"], [13.8, 20.5, 2, "40% P 3p, 39% H 1s"], [15.0, 31.4, 2, "44% N 2p, 25% H 1s"], [17.4, 34.7, 2, "64% N 2p, 29% H 1s"], [20.4, 18.4, 2, "44% P 3s, 29% H 1s"], [27.6, 46.2, 2, "58% N 2s, 25% H 1s"], [392.0, 601.4, 2, "100% N 1s", "DFT's"]], "BEB_cross_section_Å²": {"10 eV": 0.0146, "12 eV": 0.575, "15 eV": 1.49, "20 eV": 3.16, "30 eV": 5.49, "50 eV": 7.17, "70 eV": 7.38, "100 eV": 7.01, "200 eV": 5.38, "500 eV": 3.07, "1000 eV": 1.84}, "its_peak": {"eV": 66, "Å²": 7.39}, "BEB_rate_coefficient_for_Maxwellian_electrons_m³_per_s": {"kT = 2 eV": 2.6e-16, "kT = 3 eV": 2e-15, "kT = 5 eV": 1.2e-14, "kT = 10 eV": 5.7e-14}, "agreement": "Its first level, at 9.92 eV, is 1% above ωB97M-V's vertical ionisation energy. Its peak is 8% above that on Hartree–Fock's levels, and its rate at kT = 3 eV is 12% above theirs."}, "in_ωB97M-V": {"dipole_moment_D": 1.51, "mean_polarisability_Å³": 5.69}, "atoms_in_ωB97X-D3(BJ)_Å": "P 0.000 0.000 0.000; H 1.186 -0.260 -0.744; H -0.535 0.841 -1.006; N 0.489 1.190 1.118; H 0.602 0.859 2.062; H 1.198 1.860 0.865", "run_times": ["ωB97X-D3(BJ) relaxations of a neutral species, with its vibrations, and its single points in four functionals and with spin–orbit coupling, and its ions at that structure, its Hartree–Fock orbitals and its dipole in small fields, in PySCF (6 atoms): 54 s on 4 vCPUs (AMD EPYC).", "ωB97X-D3(BJ) single points of a neutral and its cation, with the neutral's Hartree–Fock orbitals and G0W0 levels, in PySCF (6 atoms): 20 s on 4 vCPUs (AMD EPYC)."]}